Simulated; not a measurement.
{"formula": "Mo2NiB2", "space_group": "Immm", "property": "relaxed structure and formation energy", "method": {"name": "r²SCAN", "program": "dft", "known_error": "On alloys and other crystals with few anions or none in our tests, it missed measured formation enthalpies by 0.05 eV per atom and volumes by 1.5% on average."}, "notes": ["A learned potential took the relaxation's first steps, and DFT finished it. No distortion of lower symmetry was looked for, except any that an order of spins or orbitals brings, so the crystal may be unstable against one.", "The hull is built from a list of measured and predicted phases of these elements, in the same method. Most of those were relaxed by a learned potential and then loosely by DFT, which in a few left the potential's cell as it was.", "In our tests the cohesive energies of 22 transition metals missed by 0.4 eV per atom on average, and a compound carries its elements' errors in proportion.", "The states at the Fermi level are averaged over about 0.1 eV.", "The formation energy is relative to bcc Mo, ferromagnetic fcc Ni and α-rhombohedral B."], "structure": {"cell": {"a": 3.178, "b": 4.542, "c": 7.077}, "sites": [["Mo", "4i", 0, 0, 0.3006], ["Ni", "2b", 0, 0.5, 0.5], ["B", "4g", 0, 0.2971, 0]], "relaxed_in": "r²SCAN", "before_relaxation": {"source": "a measured one from the Crystallography Open Database", "space_group": "Immm", "cell": {"a": 3.18, "b": 4.55, "c": 7.07}, "sites": [["Mo", "4i", 0, 0, 0.3], ["Ni", "2b", 0, 0.5, 0.5], ["B", "4g", 0, 0.3, 0]]}}, "values": {"formation_energy_eV_per_atom": -0.504, "energy_above_hull_meV_per_atom": 0, "cohesive_energy_eV_per_atom": 6.16, "band_gap_eV": 0.0, "states_at_fermi_level_per_eV_per_atom": 0.35, "unenhanced_sommerfeld_coefficient_mJ_per_K2_per_mol_of_atoms": 0.83, "density_g_per_cm3": 8.85, "volume_Å3_per_atom": 10.21, "magnetic_order": "none", "dimensions_of_bonding": 3, "is_polar": false, "nearest_neighbours_Å": {"B–B": 1.84, "Ni–B": 2.08, "Mo–B": 2.32}, "neighbours": {"Mo": "6 B (4 at 2.32 and 2 at 2.52 Å), 4 Ni (2 at 2.65 and 2 at 2.67 Å) and 7 Mo (1 at 2.82, 4 at 2.86 and 2 at 3.18 Å)", "Ni": "4 B at 2.08 Å and 8 Mo (4 at 2.65 and 4 at 2.67 Å)", "B": "1 B at 1.84 Å, 2 Ni at 2.08 Å and 6 Mo (4 at 2.32 and 2 at 2.52 Å)"}, "shortest_distances_of_other_pairs_Å": {"Ni–Ni": 3.18}, "lowest_mixture_of_other_formulas": [{"formula": "Mo3NiB3", "space_group": "Cmcm", "share_of_atoms": 0.7, "formation_energy_eV_per_atom": -0.512, "structure_is_from": "the Materials Project"}, {"formula": "MoNiB", "space_group": "Pnma", "share_of_atoms": 0.3, "formation_energy_eV_per_atom": -0.404, "structure_is_by_analogy": true}], "energy_above_that_mixture_meV_per_atom": -24}, "measured": ["Measured at an unlisted temperature: a = 3.180 Å, b = 4.550 Å and c = 7.070 Å (Dopovidi Akademii Nauk Ukrains'koi RSR, page 1290, 1966; COD 1510766). The relaxed volume is 0.1% smaller. In the measured cell, the relaxed fractional coordinates put every atom within 0.02 Å of its measured place.", "Measured: band gap 0 eV (metallic, no gap).", "Measured: density 8.4 g/cm³.", "Measured: volume 10.23 Å³/atom (diffraction)."], "notes_on_the_results": {"notes": ["Learned potentials relaxed some other structures of this formula and put them higher, and DFT didn't calculate them. The nearest is in space group P4/mbm, and is estimated to lie about 80 meV per atom higher.", "The relaxed crystal is itself among the listed phases, one from the Materials Project, and the Materials Project or the COD lists a sample in its space group.", "No lower state came from starting with parallel or opposed spins."]}, "run_times": {"relaxation_and_ground_state": ["r²SCAN single point, 10 runs: from 3 s (5 atoms, 648 k-points, light settings) to 45 s (5 atoms, 648 k-points, spin-polarised, light settings) on 4 vCPUs (Intel Xeon), summing to 2.3 min.", "r²SCAN single point, 2 runs (10 atoms, spin-polarised, light settings): 6 s (360 k-points) and 48 s (384 k-points) on 16 vCPUs.", "r²SCAN single point (10 atoms, 384 k-points, spin-polarised, light settings): 6 s on one H100 GPU.", "r²SCAN relaxation (5 atoms, 768 k-points, 7 steps): 31 s on 4 vCPUs (Intel Xeon 6975P-C).", "r²SCAN single point with band energies (5 atoms, 864 k-points, bands at 677 k-points): 3 s on one H100 GPU.", "Together these used 26 vCPU-minutes and 9 s of an H100."]}}